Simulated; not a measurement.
{"formula": "Ni12Al3Sb", "space_group": "P4/mmm", "property": "relaxed structure and formation energy", "method": {"name": "r²SCAN", "program": "dft", "known_error": "On magnetic metals in our tests, it missed measured formation enthalpies by 0.08 eV per atom and volumes by 2% on average. Its competing phases and elements may have used any of our builds. Put on one zero, their energies agreed within 0.13 meV per atom in nine of ten, but about one magnetic run in fifty ended in another state."}, "notes": ["A learned potential took the relaxation's first steps, and DFT finished it. No distortion of lower symmetry was looked for, except any that an order of spins or orbitals brings, so the crystal may be unstable against one.", "The values with spin–orbit coupling rest on a further run, with no atom moved and the spins started along c. All the others leave it out.", "The hull is built from a list of measured and predicted phases of these elements, in the same method. Most of those were relaxed by a learned potential and then loosely by DFT, which in a few left the potential's cell as it was.", "In our tests the cohesive energies of 22 transition metals missed by 0.4 eV per atom on average, and a compound carries its elements' errors in proportion.", "The states at the Fermi level are averaged over about 0.1 eV.", "A label such as Ni1 counts that element's sites, in the structure's order.", "The formation energy is relative to ferromagnetic fcc Ni, fcc Al and rhombohedral Sb.", "Our list of phases has no other structure of this formula, so none was compared."], "caution": "Some of these results are doubtful; see the notes after them.", "values": {"formation_energy_eV_per_atom": -0.343, "energy_above_hull_meV_per_atom": 7, "cohesive_energy_eV_per_atom": 4.66, "band_gap_eV": 0.0, "states_at_fermi_level_per_eV_per_atom": 0.52, "unenhanced_sommerfeld_coefficient_mJ_per_K2_per_mol_of_atoms": 1.23, "density_g_per_cm3": 8.28, "volume_Å3_per_atom": 11.36, "magnetic_order": "antiferromagnetic", "kind_of_order_is_decided_in_this_method": false, "net_moment_μB_per_formula_unit": 0.0, "formation_energy_with_spin_orbit_eV_per_atom": -0.342, "band_gap_with_spin_orbit_eV": 0.0, "states_at_fermi_level_with_spin_orbit_per_eV_per_atom": 0.53, "dimensions_of_bonding": 3, "is_polar": false, "nearest_neighbours_Å": {"Ni–Al": 2.48, "Ni–Ni": 2.48, "Ni–Sb": 2.53}, "neighbours": {"Ni1 and Ni3": "8 Ni at 2.48 to 2.50 Å and 4 Al at 2.53 Å [cuboctahedron]", "Ni2": "4 Sb at 2.53 Å and 8 Ni at 2.61 Å [cuboctahedron]", "Ni4": "4 Al (2 at 2.48 and 2 at 2.49 Å) and 8 Ni (2 at 2.49, 2 at 2.50 and 4 at 2.53 Å) [cuboctahedron]", "Ni5": "8 Ni (2 at 2.48, 4 at 2.53 and 2 at 2.61 Å), 2 Al at 2.51 Å and 2 Sb at 2.61 Å [cuboctahedron]", "Al1 and Al2": "12 Ni at 2.48 to 2.53 Å [cuboctahedron]", "Sb": "12 Ni (4 at 2.53 and 8 at 2.61 Å) [cuboctahedron]"}, "shortest_distances_of_other_pairs_Å": {"Al–Al": 3.45, "Sb–Sb": 3.58, "Al–Sb": 3.66}, "lowest_mixture_of_other_formulas": [{"formula": "Ni3Al", "space_group": "Pm-3m", "share_of_atoms": 0.75, "formation_energy_eV_per_atom": -0.424, "structure_is_from": "the Materials Project"}, {"formula": "NiSb", "space_group": "P6_3/mmc", "share_of_atoms": 0.125, "formation_energy_eV_per_atom": -0.255, "structure_is_from": "the Materials Project"}, {"formula": "Ni", "share_of_atoms": 0.125}], "energy_above_that_mixture_meV_per_atom": 7}, "structure": {"cell": {"a": 3.577, "c": 14.207}, "sites": [["Ni", "1a", 0, 0, 0], ["Ni", "1b", 0, 0, 0.5], ["Ni", "2g", 0, 0, 0.2449], ["Ni", "4i", 0, 0.5, 0.1218], ["Ni", "4i", 0, 0.5, 0.3661], ["Al", "1c", 0.5, 0.5, 0], ["Al", "2h", 0.5, 0.5, 0.2426], ["Sb", "1d", 0.5, 0.5, 0.5]], "relaxed_in": "r²SCAN", "before_relaxation": {"source": "a calculated one from the Alexandria database", "space_group": "P4/mmm", "cell": {"a": 3.618, "c": 14.346}, "sites": [["Ni", "1a", 0, 0, 0], ["Ni", "1b", 0, 0, 0.5], ["Ni", "2g", 0, 0, 0.2448], ["Ni", "4i", 0, 0.5, 0.1217], ["Ni", "4i", 0, 0.5, 0.3661], ["Al", "1c", 0.5, 0.5, 0], ["Al", "2h", 0.5, 0.5, 0.2425], ["Sb", "1d", 0.5, 0.5, 0.5]]}}, "notes_on_the_results": {"notes": ["The relaxed crystal is itself among the listed phases, one from Alexandria.", "The magnetic order is undecided, since the lowest states are too close to rank with confidence. DFT often gives a metal weak moments that the real one lacks, so this one's may not be real."]}, "run_times": {"relaxation_and_ground_state": ["The learned potential PET-OMat, first guess at the structure, which DFT may not use (16 atoms): 15 s on 4 vCPUs (AMD EPYC).", "r²SCAN single point, 10 runs (16 atoms): from 11 s (50 k-points, spin-polarised) to 26 s (196 k-points, spin-polarised, light settings) on 4 vCPUs (AMD EPYC), summing to 3.5 min.", "r²SCAN single point, 6 runs: from 16 s (16 atoms, 196 k-points, spin-polarised, light settings) to 2.2 min (32 atoms, 676 k-points, spin-polarised) on 16 vCPUs (AMD EPYC), summing to 4.3 min.", "r²SCAN relaxation, 2 runs (16 atoms): 18 s (256 k-points, spin-polarised, 5 steps) and 39 s (1,352 k-points, 7 steps) on 16 vCPUs (AMD EPYC).", "r²SCAN single point with band energies (32 atoms, 676 k-points, bands at 96 k-points, spin-polarised): 2.1 min on 16 vCPUs (AMD EPYC).", "r²SCAN single point with density of states (32 atoms, 64 k-points, 512-point k-mesh for the density of states, spin-polarised): 48 s on 16 vCPUs (AMD EPYC).", "r²SCAN+SOC single point with density of states (32 atoms, 64 k-points, 512-point k-mesh for the density of states): 3.9 min on 16 vCPUs (AMD EPYC).", "Together these used 3.5 vCPU-hours."]}}